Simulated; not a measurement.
{"formula": "Nb2Te", "space_group": "P4/nmm", "property": "orbital make-up of the electronic states", "method": {"name": "r²SCAN+rVV10, with Löwdin's projections of the states", "program": "our DFT code", "known_error": "In our tests on 61 crystals, our DFT code and VASP agreed within 0.05 eV on a centre and 1 point on a share nine times in ten, but another choice of orbitals often changes a share by 10 to 60% of itself, and typically moves a centre by 0.1 eV, or by 0.3 for an early metal's d and 0.7 for a metal's p."}, "notes": ["Our DFT code projects the states on free atoms' orbitals, made orthogonal by Löwdin's method, and our own script averages over energy, so counts and shares are approximate.", "A shell's centre is the mean energy of the middle 80% of its filled states, over all its element's atoms, and its marks are the means around their 10% and 90% points. Its count includes its share of the bonds, so a formally empty shell has one too.", "Energies are from the Fermi level, and states are counted down to −17 eV. A shell may have gaps between its marks, so its centre is a mean and needn't be a level. Weight in a distant band can pull a mark far out, and the centre too.", "Densities of states are of both spins, and are converged to about 5%, except beside narrow peaks and in dips. Those at the Fermi level are averaged over about 0.1 eV, so beside a steep edge they take in its tail.", "The rest of the states lies in shells that aren't named, such as most elements' outer s, or in no orbital, as between the atoms. Most metals' empty p shells aren't projected on, so their neighbours' counts and shares take in part of that weight.", "These states are calculated without spin–orbit coupling, which would split Te 5p."], "values": {"filled_shells": {"Nb 4d": {"electrons_per_atom": 4.3, "centre_eV": -2.19, "lower_mark_eV": -4.7, "upper_mark_eV": -0.7}, "Te 5s": {"electrons_per_atom": 1.7, "centre_eV": -12.27, "lower_mark_eV": -13.3, "upper_mark_eV": -7.1}, "Te 5p": {"electrons_per_atom": 4.2, "centre_eV": -4.11, "lower_mark_eV": -6.1, "upper_mark_eV": -1.6}}, "states_at_the_fermi_level_per_eV_per_atom": 0.74, "mean_states_per_eV_per_atom_in_ranges_from_the_fermi_level": {"−1.5 to 0 eV": 0.74, "−0.3 to 0 eV": 0.39, "0 to 0.3 eV": 0.85, "0 to 1.5 eV": 0.71}, "shares_at_the_fermi_level_percent": {"Nb 4d": 84, "Te 5p": 10, "Te 5s": 1, "the rest": 5}, "states_at_the_fermi_level_per_eV_per_atom_of_its_element": {"Nb 4d": 0.93, "Te 5s": 0.028, "Te 5p": 0.22}}, "structure": {"origin_choice": 2, "cell": {"a": 3.48, "c": 10.7}, "sites": [["Nb", "2c", 0.25, 0.25, 0.0704], ["Nb", "2c", 0.25, 0.25, 0.7825], ["Te", "2c", 0.25, 0.25, 0.3528]], "relaxed_in": "r²SCAN+rVV10", "starting_structure": "a calculated one, made by putting other elements into a structure from the Materials Project or the Crystallography Open Database and relaxing it with the learned potential PET-OMat"}, "ground_state": {"method": "r²SCAN+rVV10", "program": "our DFT code", "energy_above_hull_meV_per_atom": 3, "magnetic_order": "none"}, "notes_on_the_results": {"notes": ["Within 1.5 eV of the Fermi level the density of states, per eV and atom and averaged over about 0.1 eV, is highest (1.15) at −1.45 eV. It stays above half of that from −2.18 to −0.53 eV. Within 1.5 eV of the Fermi level it is lowest (0.33) at −0.20 eV.", "The remaining notes are on the crystal's structure and ground state.", "An estimate puts this formula's other structure higher. It rests on a stored DFT result in VASP's r²SCAN+rVV10, shifted by a fit to the scale of our DFT code's r²SCAN+rVV10. Only the shift depends on a structure that a learned potential relaxed."]}, "run_times": {"this_property": ["Our DFT code, r²SCAN+rVV10 single point with density of states (6 atoms, 400 k-points, 2,166-point k-mesh for the density of states): 15 s on 16 vCPUs (Intel Xeon)."]}}